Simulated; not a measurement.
{"formula": "Mg4Ga2Al", "space_group": "P-1", "property": "plasma frequency and Fermi velocity", "method": {"name": "r²SCAN", "program": "The DFT code and BoltzTraP2 26.3.1", "known_error": "In our tests on 28 metals, its plasma frequencies missed the measured ones by 13% in the median and were mostly too high, most of all in the magnets Fe and FeSn, at 1.7 and 2.6 times the measured."}, "notes": ["The sums over the Fermi surface are at 300 K, without spin–orbit coupling. The plasma frequency is Drude's, unscreened. All electrons are taken to have one mean free path λ, which isn't calculated. Correlations that make electrons heavier are left out."], "caution": "Some of these results are doubtful; see the notes after them.", "values": {"plasma_frequency_eV": 5.77, "rms_fermi_velocity_1e5_m_per_s": 8.52, "resistivity_times_mean_free_path_1e-16_ohm_m2": 13.6, "lowest_plasma_frequency_eV": 4.65, "highest_plasma_frequency_eV": 6.5, "resistivity_times_mean_free_path_along_best_axis_1e-16_ohm_m2": 11.2, "resistivity_times_mean_free_path_along_worst_axis_1e-16_ohm_m2": 19.5}, "structure": {"cell": {"a": 5.763, "b": 6.662, "c": 8.59, "alpha": 86.85, "beta": 71.31, "gamma": 63.39}, "sites": [["Mg", "2i", 0.2334, 0.2641, 0.7662], ["Mg", "2i", 0.241, 0.759, 0.2581], ["Mg", "2i", 0.3153, 0.7112, 0.6385], ["Mg", "2i", 0.3243, 0.213, 0.1322], ["Ga", "1a", 0, 0, 0], ["Ga", "1g", 0, 0.5, 0.5], ["Ga", "2i", 0.2623, 0.5755, 0.9534], ["Al", "2i", 0.2612, 0.0758, 0.4556]], "relaxed_in": "r²SCAN", "starting_structure": "a calculated one from the Alexandria database"}, "ground_state": {"method": "r²SCAN", "program": "dft", "energy_above_hull_meV_per_atom": 82, "magnetic_order": "none"}, "notes_on_the_results": {"notes": ["The plasma frequency is 6.50 eV at 9° from a, 5.99 at 26° from the normal to the ac plane and 4.65 at 10° from [01−1], with a root mean square of 5.77. On their own k-mesh, these sums have 0.35 states per eV and atom at the Fermi level.", "The resistivity times λ is 11.2 × 10⁻¹⁶ Ω m² at 13° from a, 12.5 at 25° from the normal to the ac plane and 19.5 at 14° from [01−1], with a harmonic mean of 13.6.", "A check of the slopes at some points suggests that the interpolation makes the plasma frequency about 4% too low."]}, "run_times": {"this_property": ["r²SCAN single point with band energies, 14 runs (14 atoms, 168 k-points): from 16 s (bands at 141 k-points) to 69 s (bands at 1,611 k-points) on 16 vCPUs (AMD EPYC), summing to 8.8 min.", "BoltzTraP2, band interpolation and Boltzmann transport, 3 runs (14 atoms, 7 bands): from 6 s (141 irreducible k-points) to 11 s (1,124 irreducible k-points) on 4 vCPUs (AMD EPYC), summing to 25 s.", "BoltzTraP2, band interpolation and Boltzmann transport, 2 runs (14 atoms, 7 bands): 41 s (3,222 irreducible k-points) and 3.9 min (9,242 irreducible k-points) on 32 vCPUs (AMD EPYC).", "Together these used 4.8 vCPU-hours."]}}